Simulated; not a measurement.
{"formula": "Ta2Nb5W", "space_group": "I4/mmm", "property": "Bader charges", "method": {"name": "r²SCAN, with Bader's analysis of the density", "program": "our DFT code", "known_error": "In our tests on over 100 crystals, our DFT code's and VASP's mean charges of an element differed by 0.01 e in the median, and by about 0.3 e at most, in perchlorates, where our DFT code's match a calculation with all the electrons."}, "notes": ["Sites are numbered by element in the order of the structure's list, and are given only where an element's atoms differ by 0.05 e or more.", "A Bader charge is not an oxidation state: in a salt it's usually smaller, and in an alloy it also counts how the atoms share the space.", "Our own script averages the atoms' charges, and gives any maximum of the density on a bond between two like atoms of a non-metal or metalloid to those atoms.", "Electrons between the atoms, as in an electride, count as an atom's unless the density has a maximum there.", "The values leave out spin–orbit coupling."], "structure": {"cell": {"a": 4.64, "c": 13.154}, "sites": [["Ta", "4e", 0, 0, 0.2509], ["Nb", "2a", 0, 0, 0], ["Nb", "8g", 0, 0.5, 0.1222], ["W", "2b", 0, 0, 0.5]], "relaxed_in": "r²SCAN", "starting_structure": "a calculated one from the Alexandria database"}, "values": {"mean_charges_e": {"Ta": -0.08, "Nb": 0.23, "W": -1.0}, "charges_of_unlike_sites_e": {"Nb1": 0.19, "Nb2": 0.24}, "mean_basin_volumes_Å3": {"Ta": 18.8, "Nb": 16.6, "W": 21.2}}, "ground_state": {"method": "r²SCAN", "program": "our DFT code", "energy_above_hull_meV_per_atom": 20, "magnetic_order": "none"}, "run_times": {"this_property": ["Our DFT code, r²SCAN single point with Bader charges (8 atoms, 800 k-points): 30 s on 4 vCPUs (AMD EPYC)."]}}